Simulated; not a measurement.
{"formula": "La2Ir2Ag", "space_group": "Immm", "property": "optical response and colour of a metal", "method": {"name": "r²SCAN", "program": "dft", "known_error": "In our tests on 21 metals, its reflectance near 633 nm missed the measured one by 4 percentage points in the median, but by 19 to 28 in copper, TiN and AuAl₂, and in an earlier test by 38 in VN."}, "notes": ["The spectrum is that of independent particles, without local fields or spin–orbit coupling. The free electrons' damping isn't calculated, but taken as 0.1 eV. The transitions between bands are smeared by 0.1 eV, and their lifetimes, which would smooth peaks and dips, are left out.", "A reflectance is a flat surface's at normal incidence, and the colour is that of its mirror reflection in daylight. They and ε are means over polarisations. The film is free-standing and has that mean ε, and the sunlight is AM1.5G. The sphere is far smaller than the wavelength, and a value for a range is a mean over photon energy. The dip is the lowest clear local minimum from 390 to 750 nm, and its place is only rough.", "r²SCAN puts the filled d bands of Ag too high, so any transitions from them begin too low, in a true metal by some tenths of an eV. r²SCAN misplaces the f levels of La, so the transitions from or to them are unreliable.", "The lowest plasmon is taken as the first energy at which ε₁ rises through zero with an ε₂ under 2, or under 5 if that zero is sharp. The strongest peak of energy loss can lie far higher. Over 8 eV ε₁ often grazes zero, so the plasmon can be many eV wide, and another zero could have counted. Its energy hasn't been tested against measurement."], "structure": {"cell": {"a": 4.585, "b": 5.909, "c": 8.411}, "sites": [["La", "4i", 0, 0, 0.2925], ["Ir", "4g", 0, 0.278, 0], ["Ag", "2b", 0, 0.5, 0.5]], "relaxed_in": "r²SCAN", "starting_structure": "a calculated one from the Alexandria database"}, "values": {"unscreened_plasma_energy_of_free_electrons_eV": 3.7, "least_unscreened_plasma_energy_over_polarisations_eV": 3.43, "polarisation_of_plasmon_and_onset": "along c", "lowest_plasmon_eV": 12.26, "interband_onset_eV": null, "reflectance_percent": {"450 nm": 46, "550 nm": 47, "633 nm": 50, "650 nm": 52}, "permittivity_at_633_nm": {"ε1": 0.59, "ε2": 16}, "dip_in_reflectance": {"wavelength_nm": 580, "reflectance_percent": 45}, "interband_ε2": {"0.5 eV": 34, "0.75 eV": 38, "1 eV": 22, "1.25 eV": 21, "1.5 eV": 25, "2 eV": 14, "3 eV": 16, "5 eV": 8.0}, "colour_CIELAB": {"L*": 74, "a*": 1, "b*": 0, "C*": 1}, "sunlight_absorbed_by_an_opaque_piece_percent": 48, "daylight_through_a_10_nm_film_percent": 28, "width_of_hyperbolic_range_eV": 0.0, "absorption_of_a_small_sphere_in_water_um2_per_um3": {"400 to 700 nm": 13, "700 to 1350 nm": 5.3}, "mean_interband_ε2_from_800_to_2500_nm": 28}, "ground_state": {"method": "r²SCAN", "program": "dft", "energy_above_hull_meV_per_atom": 57, "magnetic_order": "none"}, "notes_on_the_results": {"notes": ["The free electrons' plasma energy is 3.70 eV (3.6 along a, 3.4 along b and 4.1 along c). The plasmon is given for light polarised along c, where the crystal conducts best. That polarisation's ε₁ first rises through zero at 1.05 eV, but with an ε₂ of 12 that is too damped to count as a plasmon. The lowest zero that is sharp, or has little loss, is the plasmon at 12.26 eV.", "Up to 8 eV, the mean ε₂ of the transitions between bands has local peaks of 45 at 0.6 eV, 25 at 1.5 eV and 18 at 3.3 eV. For light polarised along c, the ε₂ of the transitions between bands is already over 1 at 0.3 eV, the lowest energy that is looked at, so no onset is given. A clear window, in which it stays under 1 just above the plasmon, is looked for only where the plasmon lies under 5 eV.", "At 633 nm, by axis, ε is −0.94 + 17i along a, −6.6 + 19i along b and 9.3 + 12i along c. Depending on the polarisation, it reflects 52% along a, 60% along b and 39% along c, a contrast of 21 points.", "The absorption of a small sphere of it in water has no strong, clear peak between 0.5 and 5 eV, but rises to 70 μm² per μm³ by 5 eV. The sphere's plasmon needs ε₁ near −3.5 and a small ε₂.", "From 3.17 eV to 3.73 eV, ε₁ is negative for one polarisation and positive for another, and that is the widest of several such stretches. But to count as hyperbolic it has to be larger in size than ε₂ in both, and no such range is 0.05 eV wide. Within that stretch it comes nearest at 3.45 eV, where ε is −1.9 + 15i along a, −3.9 + 16i along b and 5.7 + 23i along c."]}, "run_times": {"this_property": ["r²SCAN single point with independent-particle optics (5 atoms, 576 k-points, 288-point k-mesh for the optics, 106 bands, k·p interpolation between the k-points): 1.8 min on 4 vCPUs (AMD EPYC)."]}}